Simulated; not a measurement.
{"formula": "Ag3BiO3", "space_group": "I4_1", "property": "point defect", "of": {"defect": "Cl on O's site", "site": ["O", "8b", 0.0443, 0.2822, 0.6525]}, "method": {"name": "HSE06 supercell at one k-point, with the atoms held where r²SCAN left them after a search in PBEsol, and corrected for its size", "program": "VASP 6.6.1, with our DFT code for the band gap and the permittivities, and pydefect 0.10.1 for the correction"}, "notes": ["The study in r²SCAN has these doubts. A charge more negative than −1 would be unusual for this defect, and isn't counted. Its last electrons may be trapped on the host's atoms beside it. Whether a charge more negative than −1 is stable isn't known, since that turns on an energy that this method can't give. The hybrid ran only on its structures, so a level beside a charge of −3 isn't settled here either.", "Only the nearest neighbours are listed, so longer bonds may be left out.", "In such a compound of Bi, HSE06's gap may be too wide as well as too narrow, and the levels' depths err with it.", "The remaining notes are on the crystal's structure and ground state.", "r²SCAN puts Cu's and Ag's filled d levels too high, so such a compound's gap is typically 0.8 to 1.5 eV too narrow, and can close."], "caution": "Some of these results are doubtful; see the notes after them.", "structure": {"cell": {"a": 14.276, "c": 8.783}, "sites": [["Ag", "8b", 0.0001, 0.2295, 0], ["Ag", "8b", 0.0263, 0.5886, 0.1168], ["Ag", "8b", 0.054, 0.4095, 0.7849], ["Ag", "8b", 0.0595, 0.9169, 0.2253], ["Ag", "8b", 0.1449, 0.1965, 0.7666], ["Ag", "8b", 0.1492, 0.7158, 0.2464], ["Bi", "8b", 0.0986, 0.7783, 0.6299], ["Bi", "8b", 0.0994, 0.2716, 0.3777], ["O", "8b", 0.0376, 0.9075, 0.6637], ["O", "8b", 0.0354, 0.3994, 0.3377], ["O", "8b", 0.0443, 0.2822, 0.6525], ["O", "8b", 0.0429, 0.7945, 0.3617], ["O", "8b", 0.1254, 0.245, 0.1317], ["O", "8b", 0.1277, 0.7558, 0.8762]], "relaxed_in": "r²SCAN", "starting_structure": "a measured one from the Crystallography Open Database"}, "values": {"host_band_gap_eV": 2.62, "stable_charges": null, "transition_levels": [{"charges": "+1/-1", "above_valence_band_eV": null, "below_conduction_band_eV": null}]}, "ground_state": {"method": "r²SCAN", "program": "our DFT code", "energy_above_hull_meV_per_atom": 3, "magnetic_order": "none"}, "notes_on_the_results": {"notes": ["Charges from +1 to −3 were calculated, in a supercell of 112 atoms whose images lie 11.0 Å apart. There, at one mean-value k-point, away from Γ, VASP relaxed 22 defect structures with PBEsol, and then, with r²SCAN, the best at each charge that the defect held. A relaxation stops, often at its first step in the second functional, once it is predicted to gain under 4 meV more in the first or 8 meV in the second, and that gain is counted. One that runs out of steps may have up to 50 meV left. The size correction (after Kumagai and Oba) uses a static permittivity of 15.0 to 17.0 by axis. Of three sites it is on the one that is lowest at a charge of +1, by 0.04 and 0.38 eV in PBEsol. Its other charges were started only there, and on another site its levels may differ. Of the six sites that O has, only three were calculated.", "VASP then ran HSE06 on four of the defect's structures and on the perfect cell, with the atoms held. Those are the states that were stable in r²SCAN or might become so, and the hybrid hasn't tested any other charge. The valence-band top is the perfect cell's highest level, moved by r²SCAN's step from its k-point to the true top, and the gap of 2.6 eV is HSE06's by our DFT code. These values leave out spin–orbit coupling, which narrows the ground state's gap by 0.08 eV.", "As the Fermi level rises through the gap, the defect's charge seems to go from +1 to −1, then −3. (+1/−1) isn't settled: at a charge of 0, the search for a trapped electron found only one that has at most a quarter of its orbital on any one atom, and whose depth this method can't give. Such a carrier can still be a small polaron that one atom shares with its neighbours. By r²SCAN or r²SCAN+rVV10, with the self-interaction taken out, most that we examined had over two thirds of their orbital on seven atoms. Whatever that state's energy, the charges +1 and −1 cross 2.09 eV above the valence-band top and 0.53 eV below the conduction-band bottom, so the donor level is at least that deep. The charge of −1 may not be stable at all, since the state at a charge of 0 may lie lower. (−1/−3) isn't settled, and came out 2.41 eV above the valence-band top and 0.20 eV below the conduction-band bottom. It takes more than one electron at once, but there the charge −2 lies 0.06 eV higher, so near that a negative U isn't shown.", "Counting from the valence-band top, the study from r²SCAN's energies, in the same gap, has (+1/−1) unsettled at 2.01 eV; (−1/−3) at 2.48 eV. Not all of that study's levels are settled.", "At a charge of +1, it has 2 Ag at 2.36 to 2.49 Å and 1 Bi at 2.90 Å, where O had 2 Ag at 2.14 to 2.16 Å and 2 Bi at 2.22 to 2.54 Å (of which 1 Bi is now 2.96 Å away), and lies 0.5 Å off the site, and 2 Ag atoms have moved 0.6 to 0.7 Å away from the defect's site. At a charge of −1, it has 3 Ag at 2.50 to 2.80 Å, 1 Bi at 2.94 Å and 1 O at 3.03 Å, where O had 2 Ag at 2.14 to 2.16 Å and 2 Bi at 2.22 to 2.54 Å (of which 1 Ag is now 3.80 Å away and 1 Bi is now 3.19 Å away), and lies 1.9 Å off the site, and one O atom has moved 0.9 Å away from the defect's site. At a charge of −3, it has 2 Ag at 2.54 to 2.62 Å, 2 Bi at 2.96 to 3.04 Å and 1 O at 3.08 Å, where O had 2 Ag at 2.14 to 2.16 Å, 2 Bi at 2.22 to 2.54 Å and 1 O at 3.23 Å (of which 1 Ag is now 3.56 Å away), and lies 1.6 Å off the site, and one Ag atom has moved 1.1 Å off its site.", "That near the conduction-band bottom, and at so high a charge, (−1/−3) may not lie in the gap at all, given the error of the correction for the cell's size."], "on_the_method": {"known_error": "Twenty donors' levels were 0.13 eV from measured ones on average, but the eight deeper than 0.1 eV were 0.3 off and the worst 1.2."}}, "run_times": {"this_property": ["Our DFT code, HSE06 single point with band energies (56 atoms, 2×2×2 k-mesh, bands at 2 k-points): 8.8 min on 32 vCPUs (Intel Xeon).", "Our DFT code, r²SCAN single point with band energies (56 atoms, 24 k-points, bands at 4 k-points): 39 s on 16 vCPUs (Intel Xeon).", "Our DFT code, r²SCAN DFPT Γ-point phonons, permittivity and Born charges with their ground state (56 atoms, 3×3×3 k-mesh, further k-points of its own for the field's response): 21 min on 16 vCPUs (Intel Xeon).", "pydefect, finite-size charge corrections, 34 runs: 2 to 6 s each on 4 vCPUs (AMD EPYC), summing to 91 s.", "Its runs, timed or not, include those on the perfect crystal, and the semilocal search for the defect's structures."]}}